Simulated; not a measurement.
{"formula": "AuVO4", "space_group": "Cc", "property": "band gap", "method": {"name": "HSE06, without phonons or spin–orbit coupling, but for the values that name the coupling", "program": "dft", "known_error": "In our one test on a compound with trivalent Cu, Ag or Au, the mixed-valent AgO, HSE06's gap was a few tenths of an eV narrower than the measured one, though it often overstates other metals' gaps between d levels."}, "notes": ["If this gap lies between the filled and the empty d levels of Au, excitations within that shell can absorb light far below it.", "HSE06's band edges were sought on its k-mesh, at points where the ground state's bands lie at or near their edges, and where its own levels pointed to a narrower gap. So a place that symmetry doesn't fix is usually taken from those bands, and is only rough.", "The change that spin–orbit coupling makes to the gap is from HSE06 made self-consistent with it.", "Coordinates of k are in the reciprocal axes of the conventional cell."], "values": {"band_gap_eV": 3.01, "gap_type": "indirect", "valence_top_at": "near k = (0, 0.41, 0)", "conduction_bottom_at": "near k = (0.51, 0, −0.59)", "least_direct_gap_eV": 3.24, "least_direct_gap_at": "zone-boundary point k = (0.5, 0.5, −0.5)", "band_gap_with_spin_orbit_eV": 2.89, "least_direct_gap_with_spin_orbit_eV": 3.14}, "structure": {"cell": {"a": 5.726, "b": 10.612, "c": 6.182, "beta": 106.97}, "sites": [["Au", "4a", 0, 0.1321, 0], ["V", "4a", 0.0937, 0.3377, 0.6253], ["O", "4a", 0.1041, 0.1894, 0.7401], ["O", "4a", 0.147, 0.3222, 0.3639], ["O", "4a", 0.3435, 0.0819, 0.1454], ["O", "4a", 0.3622, 0.4174, 0.7546]], "relaxed_in": "r²SCAN+rVV10", "starting_structure": "a calculated one from the Alexandria database"}, "ground_state": {"method": "r²SCAN+rVV10", "program": "dft", "energy_above_hull_meV_per_atom": 137, "band_gap_eV": 1.84, "band_gap_with_spin_orbit_eV": 1.7, "magnetic_order": "none"}, "notes_on_the_results": {"notes": ["In hindsight, the test on AgO probably shows no error of HSE06's."]}, "run_times": {"this_property": ["HSE06 single point with band energies, 2 runs (12 atoms): 18 s (3×3×3 k-mesh, bands at 5 k-points) and 23 s (4×4×4 k-mesh, bands at 4 k-points) on 16 vCPUs (AMD EPYC).", "HSE06+SOC single point with band energies (12 atoms, 3×3×3 k-mesh, bands at 5 k-points): 1.7 min on 16 vCPUs (AMD EPYC).", "Together these used 39 vCPU-minutes."]}}